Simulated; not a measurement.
{"formula": "Rb2Cu2ThSe4", "space_group": "C2/m", "property": "relaxed structure and formation energy", "method": {"name": "r²SCAN+rVV10", "program": "our DFT code"}, "notes": ["A learned potential took the relaxation's first steps, and DFT finished it. No distortion of lower symmetry was looked for, except any that an order of spins or orbitals brings, so the crystal may be unstable against one.", "The values with spin–orbit coupling rest on a further run, with no atom moved. All the others leave it out. In our tests on ThN and ThTe, the coupling raised the formation energy by 0.01 eV per atom in our DFT code, but by 0.06 and 0.03 in VASP.", "The hull is built from a list of measured and predicted phases of these elements, in the same method. Most of those were relaxed by a learned potential and then loosely by DFT, which in a few left the potential's cell as it was.", "In our tests the cohesive energies of 22 transition metals missed by 0.4 eV per atom on average, and a compound carries its elements' errors in proportion.", "In our tests the cohesive energies of Th to Cm missed by up to 1 eV per atom.", "A label such as Se1 counts that element's sites, in the structure's order.", "The formation energy is relative to bcc Rb, fcc Cu, fcc Th and trigonal Se.", "Our list of phases has no other structure of this formula, so none was compared.", "Thorium has no stable isotope, so this crystal is radioactive.", "r²SCAN+rVV10 puts Cu's and Ag's filled d levels too high, so such a compound's gap is typically 0.6 to 1.1 eV too narrow, and can close."], "structure": {"cell": {"a": 15.104, "b": 4.166, "c": 8.058, "beta": 109.21}, "sites": [["Rb", "4i", 0.1381, 0, 0.5627], ["Cu", "4i", 0.3206, 0, 0.012], ["Th", "2a", 0, 0, 0], ["Se", "4i", 0.2015, 0, 0.1697], ["Se", "4i", 0.4777, 0, 0.2373]], "relaxed_in": "r²SCAN+rVV10", "before_relaxation": {"source": "a calculated one from the Alexandria database", "space_group": "C2/m", "cell": {"a": 15.272, "b": 4.224, "c": 8.199, "beta": 109.01}, "sites": [["Rb", "4i", 0.1388, 0, 0.5673], ["Cu", "4i", 0.3223, 0, 0.0113], ["Th", "2a", 0, 0, 0], ["Se", "4i", 0.2004, 0, 0.1667], ["Se", "4i", 0.479, 0, 0.2337]]}}, "values": {"formation_energy_eV_per_atom": -1.307, "energy_above_hull_meV_per_atom": 0, "cohesive_energy_eV_per_atom": 4.32, "band_gap_eV": 1.03, "gap_is_direct": true, "least_direct_gap_eV": 1.03, "density_g_per_cm3": 5.87, "volume_Å3_per_atom": 26.6, "magnetic_order": "none", "formation_energy_with_spin_orbit_eV_per_atom": -1.306, "band_gap_with_spin_orbit_eV": 1.02, "least_direct_gap_with_spin_orbit_eV": 1.02, "dimensions_of_bonding": 3, "is_polar": false, "nearest_neighbours_Å": {"Cu–Se": 2.47, "Th–Se": 2.9, "Rb–Se": 3.38}, "neighbours": {"Rb": "7 Se at 3.38 to 3.60 Å", "Cu": "4 Se (1 at 2.47, 2 at 2.50 and 1 at 2.52 Å), 2 Cu at 2.94 Å and 2 Th at 3.44 Å [CuSe₄ tetrahedron]", "Th": "6 Se (2 at 2.90 and 4 at 2.92 Å) and 4 Cu at 3.44 Å [ThSe₆ octahedron]", "Se1": "3 Cu (2 at 2.50 and 1 at 2.52 Å), 1 Th at 2.90 Å and 3 Rb (2 at 3.38 and 1 at 3.60 Å)", "Se2": "1 Cu at 2.47 Å, 2 Th at 2.92 Å and 4 Rb (2 at 3.44 and 2 at 3.59 Å)"}, "shortest_distances_of_other_pairs_Å": {"Rb–Cu": 3.76, "Rb–Rb": 3.96}, "lowest_mixture_of_other_formulas": [{"formula": "Rb2ThSe3", "space_group": "C2/m", "share_of_atoms": 0.333, "formation_energy_eV_per_atom": -1.828, "structure_is_from": "Alexandria"}, {"formula": "RbCuThSe3", "space_group": "Cmcm", "share_of_atoms": 0.333, "formation_energy_eV_per_atom": -1.539, "structure_is_from": "Alexandria"}, {"formula": "RbCu2Se2", "space_group": "I4/mmm", "share_of_atoms": 0.278, "formation_energy_eV_per_atom": -0.65, "structure_is_by_analogy": true}, {"formula": "Cu", "share_of_atoms": 0.056}], "energy_above_that_mixture_meV_per_atom": -4}, "notes_on_the_results": {"notes": ["Through its 4 Se, Cu shares edges with 2 Cu and 2 Th, and corners with 2 Cu (Cu–Se–Cu 113°) and 1 Th. Through its 6 Se, Th shares edges with 4 Cu and 2 Th, and corners with 2 Cu. That count leaves out Rb.", "The relaxed crystal is itself among the listed phases, one from Alexandria.", "No moments survive from a start with parallel spins.", "The band gap is direct, at Γ."], "on_the_method": {"known_error": "On compounds with a large volume per atom in our tests, it missed measured formation enthalpies by 0.06 eV per atom and volumes by 1.7% on average. Its competing phases and elements may have used any of our builds. Put on one zero, their energies agreed within 0.13 meV per atom in nine of ten, but about one magnetic run in fifty ended in another state."}}, "run_times": {"relaxation_and_ground_state": ["The learned potential PET-MAD, first guess at the structure, which DFT may not use (9 atoms): 12 s on 4 vCPUs (AMD EPYC).", "Our DFT code, r²SCAN+rVV10 single point, 3 runs (9 atoms): from 12 s (24 k-points) to 33 s (160 k-points) on 4 vCPUs (Intel Xeon), summing to 73 s.", "Our DFT code, r²SCAN+rVV10 relaxation (9 atoms, 36 k-points, 6 steps): 34 s on 4 vCPUs (Intel Xeon).", "Our DFT code, r²SCAN+rVV10 single point with band energies (9 atoms, 48 k-points, bands at 98 k-points): 8 s on 16 vCPUs (AMD EPYC).", "Our DFT code, r²SCAN+rVV10 single point with band energies (9 atoms, 48 k-points, bands at 38 k-points): 27 s on 4 vCPUs (Intel Xeon).", "Our DFT code, r²SCAN+rVV10+SOC single point with band energies (9 atoms, 24 k-points, bands at 11 k-points): 10 s on 16 vCPUs (Intel Xeon).", "Together these used 15 vCPU-minutes."]}}